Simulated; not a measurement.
{"formula": "Te3Se4", "space_group": "C2/m", "property": "Seebeck coefficient against doping and temperature", "of": {"carriers": "electrons"}, "method": {"name": "Boltzmann equation at a constant relaxation time, on HSE06's bands with spin–orbit coupling, as our own script fitted them to its levels and r²SCAN's", "program": "The DFT code and BoltzTraP2 26.3.1", "known_error": "In our tests on five undoped semimetals at 300 K, it had the wrong sign in two, and missed the measured coefficients by 8 to 79 μV/K, while it gave another, Fe₂VAl, a false gap of about 1 eV. In later tests with the DFT code on ScAs and WSi₂, whose bands overlap by over 1 eV, it had the right signs, and missed their small coefficients by up to 7 μV/K. Our only test on a doped crystal whose bands overlap by over 0.1 eV in r²SCAN was Cu₃SbSe₄, which is really a semiconductor, and there it missed measured coefficients by up to 370 μV/K."}, "notes": ["Each mass is that of one parabolic band with as many electrons and the same conductivity or Seebeck coefficient. Those are of the electrons alone, and count the undoped crystal's own among them. The Seebeck mass is null where no such band was found.", "The values without an axis are for grains of all orientations side by side. In so low a symmetry the axes are the conductivity's principal ones, which are found anew at each doping and temperature.", "While one sign of carrier conducts, the coefficient depends on how the relaxation time changes with energy, and not on its length. The second set of values has scattering in proportion to the density of states, which in doped crystals missed measurements by more, nearly always falling short, and sometimes had the wrong sign. Among undoped semimetals it had the measured sign in CoSi, NbP, NbAs, TaAs and ScAs, but on r²SCAN's bands not in Fe₂VAl.", "Doping only moves the Fermi level in the static crystal's bands, which is crude at 10²¹ per cm³. Phonon drag and polarons are left out, and whether the crystal can be so doped or so heated isn't calculated."], "caution": "Some of these results are doubtful; see the notes after them.", "structure": {"cell": {"a": 14.016, "b": 3.779, "c": 8.933, "beta": 116.45}, "sites": [["Te", "2a", 0, 0, 0], ["Te", "4i", 0.2936, 0, 0.3259], ["Se", "4i", 0.1092, 0, 0.45], ["Se", "4i", 0.3418, 0, 0.9466]], "relaxed_in": "r²SCAN+rVV10", "starting_structure": "a calculated one from the Open Quantum Materials Database"}, "values": {"net_doping_per_cm3": [1e+18, 1e+19, 1e+20, 1e+21], "seebeck_coefficient_microvolt_per_K": {"300 K": [1, 1, 2, 10], "600 K": [3, 3, 4, 17], "900 K": [7, 8, 9, 20]}, "seebeck_coefficient_with_scattering_by_density_of_states_microvolt_per_K": {"300 K": [-7, -7, -7, 8], "600 K": [-7, -7, -6, 4], "900 K": [-8, -8, -7, 0]}, "seebeck_coefficient_by_axis_microvolt_per_K": {"best conducting": {"300 K": [0, 0, 1, 8], "600 K": [1, 1, 2, 12], "900 K": [3, 4, 5, 14]}, "second": {"300 K": [5, 5, 6, 13], "600 K": [13, 13, 14, 22], "900 K": [24, 24, 25, 27]}, "third": {"300 K": [-4, -4, -3, 13], "600 K": [-9, -9, -7, 25], "900 K": [-10, -10, -7, 32]}}, "conductivity_over_relaxation_time_1e18_per_ohm_m_s": {"300 K": [98, 98, 98, 88], "600 K": [95, 95, 95, 86], "900 K": [92, 92, 91, 84]}, "conductivity_over_relaxation_time_by_axis_1e18_per_ohm_m_s": {"best conducting": {"300 K": [160, 160, 160, 150], "600 K": [160, 160, 160, 150], "900 K": [150, 150, 150, 150]}, "second": {"300 K": [86, 86, 85, 72], "600 K": [83, 83, 82, 70], "900 K": [80, 80, 79, 68]}, "third": {"300 K": [44, 44, 44, 41], "600 K": [43, 43, 43, 40], "900 K": [41, 41, 41, 39]}}, "undoped_seebeck_coefficient_microvolt_per_K": {"300 K": 1, "600 K": 3, "900 K": 7}, "undoped_seebeck_coefficient_with_scattering_by_density_of_states_microvolt_per_K": {"300 K": -7, "600 K": -7, "900 K": -8}, "undoped_seebeck_coefficient_by_axis_microvolt_per_K": {"best conducting": {"300 K": 0, "600 K": 1, "900 K": 3}, "second": {"300 K": 5, "600 K": 13, "900 K": 24}, "third": {"300 K": -4, "600 K": -10, "900 K": -10}}, "undoped_conductivity_over_relaxation_time_1e18_per_ohm_m_s": {"300 K": 98, "600 K": 95, "900 K": 92}, "undoped_conductivity_over_relaxation_time_by_axis_1e18_per_ohm_m_s": {"best conducting": {"300 K": 160, "600 K": 160, "900 K": 150}, "second": {"300 K": 86, "600 K": 83, "900 K": 80}, "third": {"300 K": 44, "600 K": 43, "900 K": 41}}, "undoped_carriers_of_each_sign_per_cm3": {"300 K": 1e+21, "600 K": 1e+21, "900 K": 1.1e+21}, "fermi_level_above_the_conduction_band_bottom_eV": {"300 K": [0.38, 0.38, 0.39, 0.5], "600 K": [0.38, 0.38, 0.39, 0.51], "900 K": [0.38, 0.39, 0.4, 0.51]}, "conductivity_mass_in_electron_masses": {"300 K": [0.57, 0.57, 0.59, 0.79], "600 K": [0.6, 0.6, 0.62, 0.8], "900 K": [0.64, 0.65, 0.66, 0.84]}, "seebeck_mass_in_electron_masses": {"300 K": [0.47, 0.46, 0.42, null], "600 K": [0.48, 0.48, 0.45, 0.17], "900 K": [0.47, 0.47, 0.45, 0.24]}, "overlap_of_these_bands_eV": 0.8}, "ground_state": {"method": "r²SCAN+rVV10", "program": "dft", "energy_above_hull_meV_per_atom": 127, "magnetic_order": "none"}, "notes_on_the_results": {"notes": ["The bands are r²SCAN's, corrected by a fit to HSE06's own levels at 53 k-points. Near the edges the fit misses a point that is left out of it by about 9 meV, on average.", "The bands have an overlap of 0.80 eV, against an overlap of 0.69 eV in r²SCAN with spin–orbit coupling. A narrow gap or an overlap can change much with the method, and these results with it. HSE06 was made self-consistent on a thin k-mesh, which can widen a narrow gap by about 0.05 eV.", "Within 0.3 eV of their bottom, the conduction bands have minima at a point near k = (0, 0.43, 0) (2 valleys). Here k is in the reciprocal axes of the conventional cell. Valleys with a barrier of under 15 meV between them count as one.", "BoltzTraP2 interpolated the bands from 630 k-points that symmetry leaves distinct, and misses further points in and around the overlap by about 4 meV.", "If the real crystal has a gap, even HSE06 may leave it too narrow or closed, since the structure was relaxed without one, which can move the bonds that set it.", "The undoped crystal's own electrons and holes change the coefficient by 10 μV/K or more up to 10²¹ per cm³ at 300 K, up to 10²¹ at 600 K and up to 10²¹ at 900 K, and the second set's often at heavier doping and lower temperature too. Those values, of which some even have their sign reversed, hang on the overlap, and on giving electrons and holes the same relaxation time.", "The undoped values hang on the overlap, and the coefficient above all on the assumption that electrons and holes have the same relaxation time. At 300, 600 and 900 K the two sets disagree even in its sign, so the bands alone don't settle it.", "No doping that was calculated gives the coefficient the carriers' own sign, so they have no power factor.", "The remaining notes are on the crystal's structure and ground state.", "The crystal's relaxation moved far from the starting structure."]}, "run_times": {"this_property": ["r²SCAN single point (7 atoms, 48 k-points): 9 s on 4 vCPUs (AMD EPYC).", "r²SCAN single point (7 atoms, 432 k-points): 11 s on 16 vCPUs (AMD EPYC).", "r²SCAN single point with band energies (7 atoms, 225 k-points, bands at 315 k-points): 16 s on 16 vCPUs (AMD EPYC).", "r²SCAN single point with band energies, 2 runs (7 atoms, 225 k-points): 19 s (bands at 30 k-points) and 20 s (bands at 24 k-points) on 4 vCPUs (AMD EPYC).", "r²SCAN+SOC single point with band energies, 12 runs (7 atoms, 240 k-points): from 19 s (bands at 11 k-points) to 40 s (bands at 100 k-points) on 16 vCPUs (AMD EPYC), summing to 5.5 min.", "Gaussian-process model of a hybrid's correction to the bands, 4 runs: 1 to 2 s each on 4 vCPUs (Intel Xeon), summing to 7 s.", "HSE06+SOC single point with band energies, 3 runs (7 atoms, 24 k-points, light settings): from 79 s (bands at 12 k-points) to 1.7 min (bands at 18 k-points) on 16 vCPUs (AMD EPYC), summing to 4.5 min.", "BoltzTraP2, band interpolation and Boltzmann transport (7 atoms, 8 bands, 630 irreducible k-points): 32 s on 4 vCPUs (Intel Xeon).", "BoltzTraP2, band interpolation and search for valleys (7 atoms, 8 bands, 630 irreducible k-points): 24 s on 4 vCPUs (Intel Xeon).", "Together these used 2.9 vCPU-hours."]}}